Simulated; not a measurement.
{"film": "amorphous InGaZnO₄ of low density (4.75 g/cm³)", "defect": "one added H", "method": "Plane-wave PAW DFT in VASP 6.6.1, with the potentials In_d, Ga_d_GW, Zn, O and H, at 450 eV, in a periodic amorphous cell of about 72 metal atoms, made self-consistent at the one k-point (¼, ¼, ¼). Each run begins with a rough one in PBEsol, which in a charged cell gives a BRMIX warning, as it starts from neutral atoms. Every run is a single point at a structure that r²SCAN relaxed in our DFT code, in a cell that a learned potential had quenched. A defect's structure is a minimum from a search about one site. It needn't be the lowest there, nor its charge the stable one. The cell has one defect for about 100 O, and a uniform background cancels any charge. Its O are matched to the perfect film's by the least movement, which also names any vacant site, and a distance from the defect is from the nearest of that site and its H. r²SCAN and LAK are meta-GGAs, and HSE06 is a screened hybrid. A quadrupole coupling, as NMR sees it, is C_Q = eQV_zz/h, where V_zz is the largest principal value in size of the electric field gradient at the nucleus, with the atoms at rest and no spin. η is that tensor's asymmetry, from 0 to 1, and near 1 the sign of C_Q means little. Q is 2.85783 for ²H, −25.58 for ¹⁷O, 772 for ¹¹⁵In, 107 for ⁷¹Ga and 122 for ⁶⁷Zn, in mb (Pyykkö, Mol. Phys. 116, 1328, 2018), the last good to 8%. The cores are frozen, so their polarisation is left out. The atoms described are any H, any hydroxyl's O, the nearest metal to any H on metal and, where electrons are trapped, the nearby metal or pair of metals whose spheres gain most s electrons in r²SCAN. Beside an H, those must also match the metals that hold the electrons in our DFT code. If that leaves no O or no metal, the most changed one is added, which is that within 4 Å whose 1s level the defect moves most, up or down. In, Ga and Zn count as bonded to O within 2.65, 2.35 and 2.5 Å, and to H within 2.45, 2.2 and 2.25, and H to O within 1.3.", "film's_making": "The film is modelled by 8 cubic, periodic and stoichiometric cells of 168 atoms, with no surface and no hydrogen of their own. A learned potential cooled each from a melt, at 10 K/ps from 1,900 to 700 K, in a swollen box that it then released, which left it less dense, with wider voids. r²SCAN relaxed the cells to zero pressure, though a cube keeps a shear stress of about 1 GPa, and aged them: it put a vacancy (neutral, and +2) or a proton at each O, or a hydride beside each metal atom, relaxed, undid that and relaxed again, and kept any form that was over 0.04 eV lower with no O–O or metal–metal bond. A wider search can still find lower ones. A sputtered or ALD film isn't made so, and its structure may differ.", "known_errors": "Against PySCF's r²SCAN with all electrons in 11 small molecules, the gradients at In, Ga and Zn were on average 10 to 12% too small with the usual potentials, and 2 to 4% with semicore ones, which free the next s and p shells. With either they were about 4% too small at O, and 3% too large at H. In four cells of amorphous InGaZnO₄, semicore potentials raised In's by 10%, Ga's by 9% and Zn's by 4%. No value here is corrected for that. In five defects' cells with the usual potentials, a cutoff of 600 eV or four k-points moved an element's in r²SCAN by under 1% on average. No larger cell was tried, and no second code has repeated a film.", "lab_check": "Against seven measured couplings of Zn, Ga and O in crystalline oxides and hydroxides, r²SCAN's median miss was 20%, which misses our bar of 15%, LAK's 20% and HSE06's 18%. r²SCAN's were 20 to 26% too small at three Ga, 43% at the one Zn, and up to 17% too large at three O. With semicore potentials, which we tried afterwards, its median miss was 18%. We found none at In or H, or in a film.", "series": "Quadrupole couplings: added H atoms in amorphous InGaZnO₄ of low density (4.75 g/cm³)", "cell": {"name": "cell 5, site 103", "atoms_with_no_defect": "In24 Ga24 Zn24 O96", "side_Å": 13.77, "film's_density_g/cm³": 4.75}, "charge": "−1", "hydrogen_is": "a hydroxyl", "atoms_within_4_Å_of_the_defect_or_described_below,_by_their_numbers_in_this_cell,_xyz_in_Å": "H 168: 0.00 0.00 0.00; O 164: -0.76 -0.50 0.43; O 160: 1.15 0.52 -0.96; Ga 30: -1.97 0.63 1.25; Zn 52: 2.43 -0.33 0.23; In 21: 0.11 -0.43 -2.50; O 141: -2.01 -0.32 -2.17; Zn 64: 1.49 2.39 -1.01; In 8: -1.23 -2.71 -0.40; O 103: 0.33 -2.50 -1.73; In 20: -0.64 -1.59 2.63; O 79: 2.57 0.81 1.89; O 148: -1.41 2.35 1.84; O 152: 2.47 -2.36 0.25; O 167: -3.31 1.15 0.19; O 142: -2.09 -0.04 2.95; Ga 36: 1.63 -2.68 1.92; O 100: -2.13 -2.70 1.42; O 136: 0.62 3.84 0.12; Ga 31: -3.59 0.57 -1.54", "about_this_form": ["In r²SCAN this form's highest filled level lies over the conduction edge or within 0.3 eV of it, so in a larger cell the band may take its electrons.", "Its H is bonded as at charge +1, and metals nearby trap the two further electrons. Except in Ga-rich films with no In, such forms nearly always lie over their site's form at +1 in HSE06, even with the Fermi level at the conduction edge."], "nuclei": [{"nucleus": "²H of atom 168", "is": "a hydroxyl's H", "neighbours_(and_how_many_O_each_metal_has)": "nearest O at 1.009 and 1.58 Å; its O has Ga at 1.85 Å (4 O), In at 2.40 Å (5 O), In at 2.46 Å (5 O)", "C_Q_MHz": {"r²SCAN": 0.17, "LAK": 0.167, "HSE06": 0.17}, "η": {"r²SCAN": 0.07, "LAK": 0.07, "HSE06": 0.07}}, {"nucleus": "¹⁷O of atom 164", "is": "a hydroxyl's O", "neighbours_(and_how_many_O_each_metal_has)": "Ga at 1.85 Å (4 O), In at 2.40 Å (5 O), In at 2.46 Å (5 O); H at 1.009 Å", "from_the_defect_Å": 1.01, "in_the_perfect_film": "Ga at 1.83 Å (4 O), In at 2.15 Å (5 O), In at 2.25 Å (6 O)", "moved_from_there_Å": 0.44, "in_the_perfect_film_in_r²SCAN": {"C_Q_MHz": -3.63, "η": 0.85}, "C_Q_MHz": {"r²SCAN": 5.32, "LAK": 5.29, "HSE06": 5.53}, "η": {"r²SCAN": 0.7, "LAK": 0.76, "HSE06": 0.67}}, {"nucleus": "⁷¹Ga of atom 36", "is": "a metal with a share of the trapped electrons", "neighbours": "O at 1.84, 1.89 and 1.92 Å; nearest metal In at 2.62 Å", "from_the_defect_Å": 3.68, "in_the_perfect_film": "O at 1.79, 1.86, 1.86 and 1.94 Å; nearest metal Zn at 2.85 Å", "moved_from_there_Å": 0.57, "s_electrons_gained_in_r²SCAN": 0.11, "in_the_perfect_film_in_r²SCAN": {"C_Q_MHz": 22.6, "η": 0.92}, "C_Q_MHz": {"r²SCAN": 17.3, "LAK": 18.2, "HSE06": 18.4}, "η": {"r²SCAN": 0.43, "LAK": 0.57, "HSE06": 0.52}}, {"nucleus": "¹¹⁵In of atom 20", "is": "a metal with a share of the trapped electrons", "neighbours": "O at 2.13, 2.15, 2.19, 2.22 and 2.46 Å; nearest metal Ga at 2.62 Å", "from_the_defect_Å": 3.14, "in_the_perfect_film": "O at 2.05, 2.06, 2.08, 2.15 and 2.24 Å; nearest metal Ga at 2.78 Å", "moved_from_there_Å": 0.4, "s_electrons_gained_in_r²SCAN": 0.05, "in_the_perfect_film_in_r²SCAN": {"C_Q_MHz": 231, "η": 0.94}, "C_Q_MHz": {"r²SCAN": -145, "LAK": -159, "HSE06": -165}, "η": {"r²SCAN": 0.72, "LAK": 0.64, "HSE06": 0.68}}], "other_atoms_within_4_Å": {"columns": "the atom (and its neighbours), its distance from the defect in Å, C_Q in MHz in the perfect film in r²SCAN, the same here in r²SCAN, LAK and HSE06, and η here in r²SCAN", "rows": ["O 160 (InZn2) 1.58 5.42 3.73 3.33 3.93 0.55", "Ga 30 (4 O) 2.41 22.8 -24.3 -24.2 -25.2 0.91", "Zn 52 (4 O) 2.46 22.4 20.9 21.4 21.2 0.60", "In 21 (5 O) 2.54 140 123 121 130 0.67", "O 141 (In2Ga, was In3Ga) 2.97 -3.67 5.05 -4.72 5.32 0.98", "Zn 64 (4 O) 3.00 26.8 23.5 24.0 24.0 0.57", "In 8 (5 O, was 6 O) 3.00 358 -351 -349 -372 0.88", "O 103 (In3Ga) 3.05 -2.93 -3.05 -2.88 -3.19 0.86", "O 79 (In2Zn2) 3.29 2.85 2.80 2.48 2.98 0.48", "O 148 (InGa2Zn) 3.30 -3.11 -3.55 -3.33 -3.68 0.23", "O 152 (Ga2Zn2, was Ga2Zn) 3.43 4.27 -2.72 -2.59 -2.81 0.89", "O 167 (InGa2) 3.51 4.61 4.58 4.21 4.74 0.78", "O 142 (InGaZn) 3.61 4.83 4.92 4.62 5.04 0.34", "O 100 (In3) 3.72 3.60 4.49 4.04 4.79 0.32", "O 136 (InGaZn2) 3.89 -2.79 -2.69 -2.54 -2.81 0.24", "Ga 31 (4 O) 3.95 35.4 28.3 28.1 29.2 0.20"]}, "run_times": ["r²SCAN ground state, with core levels and field gradients, in VASP, 2 runs (168 to 169 atoms): 716 to 758 s each on 16 vCPUs (Intel Xeon).", "LAK ground state, with core levels and field gradients, in VASP (169 atoms): 1,439 s on 16 vCPUs (Intel Xeon).", "HSE06 ground state, with core levels and field gradients, in VASP (169 atoms): 4,381 s on 16 vCPUs (AMD EPYC)."]}